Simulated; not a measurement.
{"material": "P4/mcc TaTe₄(100) on P-6m2 NbN(10-10)", "family": "joints between two conductors", "design": {"substrate": "NbN P-6m2", "film": "TaTe4", "fit": 1}, "method": "One abrupt interface between two stoichiometric slabs in vacuum, at 0 K, with the film strained to the substrate. Indices are on the axes of each space group's standard setting. Each crystal was relaxed beforehand in r²SCAN+rVV10 in VASP. The learned potential PET-MAD ranked its faces and endings, and with D3 chose the arrangement, and but for magnetic metals and some other magnets set the film's thinning and inner displacements and each slab's far face, which DFT holds as they are. r²SCAN+rVV10 in our DFT code (PAW, 480 eV, dipole correction) relaxed up to 6 Å on each side of the interface, and the same atoms of each slab alone, for up to three pairs of endings. The values are those of the pair with the highest work of separation less the cost of its two cuts, which is the potential's less what the bare slabs gain in DFT.", "check_against_measurements": {"summary": "The works were compared with published values for 30 pairs. The 6 pairs of solid elements, whose values rest on estimated surface energies, were 0.27 J/m² off (root mean square), but the 24 of a metal on a carbide, nitride or boride, mostly measured as liquid drops and then raised by 28% (the median by which the solid metals' calculated surface energies exceed their liquids' measured surface tensions), were 1.3 J/m² too high on average, and their differences hardly beat predicting none (1.15 against 1.26 J/m²). The work functions of 41 faces, nearly all of elements, were 0.31 eV off, and 0.11 eV too low on average. Works between other compounds, and the distance, are unchecked. About a fifth of the library was added after this comparison: most of its magnets, ordered alloys and semimetals, every crystal of over 24 atoms, and those with Pr, Nd or a noble gas.", "properties": {"work of separation": {"bar": "missed, with an error in a change of 1.18 J/m², against a bar of 0.45 and 1.44 for predicting no change", "least_change_taken_as_resolved": "1.45 J/m²"}, "contact potential": {"bar": "missed, with an error in a change of 0.41 eV, against a bar of 0.30 and 0.82 for predicting no change", "least_change_taken_as_resolved": "0.45 eV"}}}, "warnings": ["Nothing tests how far the two crystals would react in time, or whether this interface could be grown. Other faces, endings or oxygen contents can give very different values."], "substrate": {"formula": "NbN", "space_group": "P-6m2", "lattice_lengths_A": [2.948, 2.948, 2.873], "face": "(10-10)", "cells_in_the_ending": 1, "outer_planes_before_relaxing": "N, Nb at 0.9 Å, N at 2.6 Å", "on_the_relaxed_bare_face": "each element's outermost atom lies at a depth of 0.0 Å for N and 0.6 Å for Nb", "bare_work_function_eV": 5.58}, "film": {"formula": "TaTe4", "space_group": "P4/mcc", "lattice_lengths_A": [6.552, 6.552, 6.866], "face": "(100)", "cells_in_the_ending": 1, "outer_planes_before_relaxing": "Te₂, Te₂ at 1.2 Å, Ta₂ at 2.1 Å", "on_the_relaxed_bare_face": "each element's outermost atom lies at a depth of 0.0 Å for Te and 2.3 Å for Ta", "note": "The lattice lengths are the unstrained crystal's, and the bare levels the strained film's.", "bare_work_function_eV": 4.86}, "fit": "1 cell of TaTe₄(100) on 5 of NbN(10-10), with [010] along [1-21-6], in 42.3 Å² and 70 atoms; the film is strained by −1.1% and −4.8% in the plane and +0.4% along its normal", "values": {"work_of_separation_J_per_m2": 0.4, "shortest_distance_across_A": 3.29, "contact_potential_eV": -0.72}, "standard_errors": {}, "definitions": {"work_of_separation_J_per_m2": "The energy to part the interface into two relaxed slabs, with the film still strained.", "shortest_distance_across_A": "The shortest distance between an atom of the substrate and one of the film.", "contact_potential_eV": "The film's work function less the substrate's, on the bare faces that join."}, "search": ["the learned potential PET-MAD, with D3's dispersion, relaxed 32 placings, and has a work of separation of 0.45 J/m² for this one", "NbN ends, before relaxing and in one cell of its face, in N, Nb at 0.9 Å, N at 2.6 Å", "TaTe₄ ends, before relaxing and in one cell of its face, in Te₂, Te₂ at 1.2 Å, Ta₂ at 2.1 Å"], "other_endings": [], "bonding": "shortest distance across 3.29 Å (Te–N, the film's atom first); contacts within 1.17 times their covalent radii and 0.7 Å of both atoms' shortest: Te–Nb 4.7 per nm² at 3.35 Å", "structure": {"cell_A": [[-5.746, 2.948, 0.0], [-2.873, -5.896, 0.0], [0.0, 0.0, 38.4]], "symbols": "Nb N Nb N Nb N Nb N Nb N Nb N Nb N Nb N Nb N Nb N Nb N Nb N Nb N Nb N Nb N Nb N Nb N Nb N Nb N Nb N Nb N Nb N Nb N Nb N Nb N Te Te Te Te Ta Ta Te Te Te Te Te Te Te Te Ta Ta Te Te Te Te", "substrate_atoms": 50, "positions_from_the_learned_potential_A": [[-5.75, -0.0, 7.05], [-4.31, -1.48, 7.89], [-5.75, -1.48, 9.57], [-4.31, -2.95, 10.43], [-5.75, -0.0, 12.14], [-4.31, -1.47, 12.99], [-5.74, -1.47, 14.7], [-4.31, -2.95, 15.54], [-5.75, -2.95, 17.29], [-4.32, -1.46, 17.92], [-5.75, 2.95, 7.05], [-4.31, 1.47, 7.89], [-5.75, 1.47, 9.57], [-4.31, -0.0, 10.43], [-5.75, 2.95, 12.14], [-4.31, 1.47, 12.99], [-5.74, 1.48, 14.7], [-4.31, 0.0, 15.54], [-5.75, 0.0, 17.3], [-4.3, 1.46, 17.92], [-2.87, -0.0, 7.05], [-1.44, -1.48, 7.89], [-2.87, -1.48, 9.57], [-1.44, -2.95, 10.43], [-2.87, -0.0, 12.14], [-1.44, -1.47, 12.99], [-2.87, -1.48, 14.7], [-1.44, -2.95, 15.55], [-2.88, -2.96, 17.32], [-1.44, -1.47, 17.92], [-5.75, -2.95, 7.05], [-4.31, -4.43, 7.89], [-2.87, 1.47, 9.57], [-1.44, -0.0, 10.43], [-5.75, -2.95, 12.14], [-4.31, -4.42, 12.99], [-5.74, -4.42, 14.7], [-1.44, 0.0, 15.55], [-2.87, 0.0, 17.3], [-4.33, -4.41, 17.93], [-2.87, -2.95, 7.05], [-7.18, -1.48, 7.89], [-2.87, -4.42, 9.57], [-7.18, -2.95, 10.43], [-2.87, -2.95, 12.14], [-7.18, -1.47, 12.99], [-2.87, -4.42, 14.71], [-7.18, -2.95, 15.55], [-2.87, -5.88, 17.32], [-7.16, -1.48, 17.93], [-1.58, -3.22, 31.35], [-1.29, 0.29, 31.35], [-4.05, -2.0, 30.22], [-4.57, 2.02, 30.21], [-2.87, -4.41, 29.11], [-1.44, -1.46, 29.11], [-5.95, -0.95, 28.2], [-2.66, 0.97, 28.2], [-3.07, -2.5, 26.96], [-5.55, 2.51, 26.96], [-7.0, -0.43, 24.9], [-1.62, 0.44, 24.89], [-4.12, -1.96, 23.62], [-4.5, 1.98, 23.62], [-2.87, -4.41, 22.76], [-1.44, -1.47, 22.73], [-6.05, -0.91, 21.58], [-2.58, 0.92, 21.57], [-2.84, -2.64, 20.58], [-5.78, 2.65, 20.58]], "relaxed_positions_A": [[-5.75, -0.0, 7.05], [-4.31, -1.48, 7.89], [-5.75, -1.48, 9.57], [-4.31, -2.95, 10.43], [-5.75, 0.0, 12.14], [-4.31, -1.47, 12.99], [-5.75, -1.47, 14.7], [-4.31, -2.95, 15.54], [-5.75, -2.95, 17.29], [-4.32, -1.46, 17.9], [-5.75, 2.95, 7.05], [-4.31, 1.47, 7.89], [-5.75, 1.47, 9.57], [-4.31, -0.0, 10.43], [-5.75, 2.95, 12.14], [-4.31, 1.47, 12.99], [-5.75, 1.48, 14.7], [-4.31, 0.0, 15.54], [-5.74, 0.0, 17.29], [-4.3, 1.47, 17.9], [-2.87, -0.0, 7.05], [-1.44, -1.48, 7.89], [-2.87, -1.48, 9.57], [-1.44, -2.95, 10.43], [-2.87, 0.0, 12.14], [-1.44, -1.47, 12.99], [-2.87, -1.47, 14.7], [-1.44, -2.95, 15.54], [-2.87, -2.95, 17.31], [-1.44, -1.47, 17.89], [-5.75, -2.95, 7.05], [-4.31, -4.43, 7.89], [-2.87, 1.47, 9.57], [-1.44, -0.0, 10.43], [-5.75, -2.95, 12.14], [-4.31, -4.42, 12.99], [-5.75, -4.42, 14.7], [-1.44, 0.0, 15.54], [-2.88, 0.0, 17.29], [-4.32, -4.41, 17.9], [-2.87, -2.95, 7.05], [-7.18, -1.48, 7.89], [-2.87, -4.42, 9.57], [-7.18, -2.95, 10.43], [-2.87, -2.95, 12.14], [-7.18, -1.47, 12.99], [-2.87, -4.42, 14.7], [-7.18, -2.95, 15.54], [-2.87, -5.89, 17.31], [-7.17, -1.48, 17.9], [-1.58, -3.22, 31.61], [-1.3, 0.29, 31.62], [-4.05, -2.0, 30.48], [-4.58, 2.02, 30.48], [-2.87, -4.41, 29.37], [-1.44, -1.46, 29.37], [-5.96, -0.95, 28.46], [-2.67, 0.97, 28.46], [-3.07, -2.5, 27.22], [-5.55, 2.51, 27.22], [-7.02, -0.41, 25.04], [-1.6, 0.43, 25.04], [-4.1, -1.97, 23.79], [-4.52, 1.98, 23.79], [-2.87, -4.42, 22.89], [-1.44, -1.47, 22.86], [-6.04, -0.93, 21.75], [-2.58, 0.94, 21.75], [-2.78, -2.66, 20.65], [-5.84, 2.67, 20.65]], "largest_force_eV_per_A": 0.03}, "run_times": ["structure search with the learned potential PET-MAD and D3 (70 atoms): 102 s on 16 vCPUs (Intel Xeon).", "r²SCAN+rVV10 relaxation of a slab in our DFT code, 3 runs (20 to 70 atoms): 43 to 254 s each on 16 vCPUs (AMD EPYC, Intel Xeon).", "r²SCAN+rVV10 single point of a slab in our DFT code, 3 runs (20 to 70 atoms): 24 to 295 s each on 16 vCPUs (AMD EPYC, Intel Xeon)."]}